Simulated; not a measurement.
{"formula": "Sr2Cu3AgAs4", "space_group": "P-4m2", "property": "orbital make-up of the electronic states", "method": {"name": "r²SCAN, with Löwdin's projections of the states", "program": "our DFT code", "known_error": "In our tests on 61 crystals, our DFT code and VASP agreed within 0.05 eV on a centre and 1 point on a share nine times in ten, but another choice of orbitals often changes a share by 10 to 60% of itself, and typically moves a centre by 0.1 eV, or by 0.3 for an early metal's d and 0.7 for a metal's p."}, "notes": ["Our DFT code projects the states on free atoms' orbitals, made orthogonal by Löwdin's method, and our own script averages over energy, so counts and shares are approximate.", "A shell's centre is the mean energy of the middle 80% of its filled states, over all its element's atoms, and its marks are the means around their 10% and 90% points. Its count includes its share of the bonds, so a formally empty shell has one too.", "Energies are from the Fermi level, and states are counted down to −12 eV, or −17 for As 4s and As 4p. A shell may have gaps between its marks, so its centre is a mean and needn't be a level. Weight in a distant band can pull a mark far out, and the centre too.", "Densities of states are of both spins, and are converged to about 5%, except beside narrow peaks and in dips. Those at the Fermi level are averaged over about 0.1 eV, so beside a steep edge they take in its tail.", "The rest of the states lies in shells that aren't named, such as most elements' outer s, or in no orbital, as between the atoms. Most metals' empty p shells aren't projected on, so their neighbours' counts and shares take in part of that weight.", "The empty d shell of Sr is projected on for the shares, and not for the counts.", "The d shell of Sr is wide enough to take in part of the neighbours' states, so its weight at the Fermi level can be too high."], "structure": {"cell": {"a": 4.36, "c": 10.239}, "sites": [["Sr", "2g", 0, 0.5, 0.2518], ["Cu", "1a", 0, 0, 0], ["Cu", "2g", 0, 0.5, 0.6194], ["Ag", "1b", 0.5, 0.5, 0], ["As", "1c", 0.5, 0.5, 0.5], ["As", "1d", 0, 0, 0.5], ["As", "2g", 0, 0.5, 0.8567]], "relaxed_in": "r²SCAN", "starting_structure": "a calculated one from the Alexandria database"}, "values": {"filled_shells": {"Cu 3d": {"electrons_per_atom": 9.7, "centre_eV": -3.06, "lower_mark_eV": -4.3, "upper_mark_eV": -1.8}, "Ag 4d": {"electrons_per_atom": 9.8, "centre_eV": -5.01, "lower_mark_eV": -5.7, "upper_mark_eV": -3.1}, "As 4s": {"electrons_per_atom": 1.8, "centre_eV": -11.03, "lower_mark_eV": -12.5, "upper_mark_eV": -5.4}, "As 4p": {"electrons_per_atom": 4.2, "centre_eV": -3.19, "lower_mark_eV": -5.8, "upper_mark_eV": -0.7}}, "states_at_the_fermi_level_per_eV_per_atom": 0.37, "mean_states_per_eV_per_atom_in_ranges_from_the_fermi_level": {"−1.5 to 0 eV": 0.49, "−0.3 to 0 eV": 0.41, "0 to 0.3 eV": 0.3, "0 to 1.5 eV": 0.16}, "shares_at_the_fermi_level_percent": {"As 4p": 61, "Cu 3d": 19, "Sr 4d": 9, "Ag 4d": 4, "As 4s": 3, "the rest": 4}, "states_at_the_fermi_level_per_eV_per_atom_of_its_element": {"Sr 4d": 0.17, "Cu 3d": 0.23, "Ag 4d": 0.14, "As 4s": 0.026, "As 4p": 0.56}}, "ground_state": {"method": "r²SCAN", "program": "our DFT code", "energy_above_hull_meV_per_atom": 16, "magnetic_order": "none"}, "notes_on_the_results": {"notes": ["Within 1.5 eV of the Fermi level the density of states, per eV and atom and averaged over about 0.1 eV, is highest (0.67) at −1.20 eV. Within 1.5 eV of the Fermi level it is lowest (0.096) at +1.10 eV."]}, "run_times": {"this_property": ["Our DFT code, r²SCAN single point with density of states, 2 runs (10 atoms, 256 k-points, 1,575-point k-mesh for the density of states): 35 s each on 16 vCPUs (AMD EPYC).", "Of these, the runs added for the analysis of the shells (methods run: r²SCAN) used 9.3 vCPU-minutes.", "Of these, the runs added for the analysis of the Fermi level (methods run: r²SCAN) used 9.3 vCPU-minutes.", "A calculation may also rest on runs that weren't added for it."]}}